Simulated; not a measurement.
{"formula": "NpHICl", "space_group": "R3m", "property": "electric field gradients and quadrupole couplings", "method": {"name": "r²SCAN+rVV10", "program": "dft", "known_error": "In our tests on 74 crystals, none a known magnet or with a U, 83 quadrupole couplings lay typically 10% from the measured ones, but small ones can be far off, and in four salts with nearly degenerate d orbitals Fe's Mössbauer splittings were mostly 1.6 to 3 times too large."}, "notes": ["The gradients are for atoms at rest. Vzz is the tensor's principal value of largest size. A coupling is the size of eQVzz/h, for the isotope's tabulated quadrupole moment Q (Stone, IAEA, INDC(NDS)-0833, 2021).", "Spin–orbit coupling is left out, which can move the gradients at and beside Np and I. In our tests it moved some heavy elements' by next to nothing, and Bi's in Bi₂Se₃ by over half.", "The gradients are those of the magnetic state, whose order, uneven filling of the orbitals or slight distortion can give a site a gradient or an asymmetry that the structure's symmetry forbids. Where it makes a site's atoms differ, the largest is given. An NQR line leaves out the hyperfine field of that order, which would split it.", "Our tests had no ²H.", "The remaining notes are on the crystal's structure and ground state.", "A partly filled 5f shell has several states in r²SCAN, and a calculation can end in one that is up to 0.1 eV per atom above the lowest, with another gap and another ranking of the magnetic orders.", "The ground state's moments on neptunium are the spins alone, without the orbital moments that spin–orbit coupling brings. The real moments on neptunium, and their order, may be quite different, or they may vanish.", "r²SCAN puts the filled 5f levels of neptunium too high and the empty ones too low, so the real gap may be much wider than r²SCAN's, as it was by 1.5 to 2 eV in our tests of three dioxides.", "With spin–orbit coupling a gap in r²SCAN+rVV10 is usually too narrow, so it needn't be nearer the real one than the gap without.", "r²SCAN+rVV10 can choose the wrong magnetic order, or give one to a crystal that really has none."], "values": {"sites": {"Np": {"Vzz_1e21_V_per_m2": null}, "H": {"Vzz_1e21_V_per_m2": -0.44, "asymmetry": 0.04, "isotope": "2H", "quadrupole_coupling_size_MHz": 0.03, "highest_NQR_line_MHz": 0.023}, "I": {"Vzz_1e21_V_per_m2": 8.64, "asymmetry": 0.02, "isotope": "127I", "quadrupole_coupling_size_MHz": 144, "highest_NQR_line_MHz": 43.1}, "Cl": {"Vzz_1e21_V_per_m2": 0.32, "asymmetry": 0.15, "Vzz_axis": "along c", "isotope": "35Cl", "quadrupole_coupling_size_MHz": 0.638, "highest_NQR_line_MHz": 0.32}}}, "structure": {"cell": {"a": 4.004, "c": 21.303}, "sites": [["Np", "3a", 0, 0, 0], ["H", "3a", 0, 0, 0.337], ["I", "3a", 0, 0, 0.7703], ["Cl", "3a", 0, 0, 0.5867]], "relaxed_in": "r²SCAN+rVV10", "starting_structure": "a calculated one from the Alexandria database"}, "ground_state": {"method": "r²SCAN+rVV10", "program": "dft", "energy_above_hull_meV_per_atom": 2, "magnetic_order": "antiferromagnetic"}, "notes_on_the_results": {"notes": ["In 10²¹ V/m², Vzz comes out as +22.2 (asymmetry 0.03) at Np. That isn't given as a value, since the f shell may be partly filled, and this calculation can't be relied on for which of its orbitals are filled.", "Among the atoms of Cl, Vzz lies along 2 different directions.", "By Löwdin's projections, Cl's p orbital along the axis of Vzz holds 1.78 electrons, and the two across it 1.78 each on average. These counts move charge from anions to cations, so they compare only between sites with like neighbours, and to about 0.03 electron. In our tests an imbalance of under 0.2 electron followed the gradient poorly."]}, "run_times": {"this_property": ["r²SCAN+rVV10 single point with electric field gradients (16 atoms, 128 k-points, spin-polarised): 2.6 min on 16 vCPUs (Intel Xeon).", "r²SCAN+rVV10 single point (16 atoms, 128 k-points, spin-polarised): 3.3 min on 16 vCPUs (Intel Xeon).", "Together these used 95 vCPU-minutes."]}}